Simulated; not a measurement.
{"formula": "CaMn3Cl8", "space_group": "R-3m", "property": "altermagnetism and spin splitting", "method": {"name": "r²SCAN+U+rVV10 (U = 1.7 eV on Mn)", "program": "dft", "known_error": "Its classing of a given order agreed with a second analysis for all 137 antiferromagnets in our tests, so it is as sure as the calculated order and structure."}, "notes": ["These values belong to the calculated collinear order, which may well not be the real one, and another order would have others.", "The remaining notes are on the crystal's structure and ground state.", "In our tests on five chlorides and bromides, the gap in r²SCAN with a U was up to 1.5 eV too narrow.", "r²SCAN+U+rVV10 can choose the wrong magnetic order, or give one to a crystal that really has none."], "caution": "The crystal's structure or ground state is in some doubt; see the notes after the results.", "values": {"is_altermagnet": false, "largest_spin_moment_within_a_sphere_μB": 4.51}, "structure": {"cell": {"a": 7.57, "c": 17.396}, "sites": [["Ca", "3a", 0, 0, 0], ["Mn", "9e", 0.5, 0, 0], ["Cl", "6c", 0, 0, 0.2538], ["Cl", "18h", 0.1576, 0.8424, 0.5862]], "relaxed_in": "r²SCAN+U+rVV10 (U = 1.7 eV on Mn)", "starting_structure": "a calculated one from the Alexandria database"}, "ground_state": {"method": "r²SCAN+U+rVV10", "program": "dft", "energy_above_hull_meV_per_atom": 20, "magnetic_order": "antiferromagnetic", "kind_of_order_is_decided_in_this_method": false}, "notes_on_the_results": {"notes": ["In the calculated order, spins are parallel out to 3.78 Å, and opposed in all of the Mn–Mn pairs at 6.20 Å and in none at 6.56 Å. The real crystal's pattern can be another.", "It isn't an altermagnet, since a translation takes one spin's atoms to the other's, which makes the two spins' bands the same at every k-point. None of the orders that were searched is one.", "The remaining notes are on the crystal's structure and ground state.", "The crystal's relaxation began in space group C2/m with 12 atoms in the primitive cell, and ended within 0.03 Å of the higher symmetry of space group R-3m.", "The magnetic order is undecided, since the lowest states are too close to rank with confidence.", "The gap depends on the order: in r²SCAN+U+rVV10 and on the same k-points, another state, with a net moment of 15.0 μB per formula unit, has a gap that is 0.19 eV narrower."]}}